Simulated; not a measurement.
{"formula": "K3UGe2O8", "space_group": "P-3m1", "property": "relaxed structure and formation energy", "method": {"name": "r²SCAN+U (U = 1 eV on uranium)", "program": "dft", "known_error": "On oxides and halides of Ce and uranium in our tests, it missed measured formation enthalpies by 0.04 eV per atom on average."}, "notes": ["A learned potential took the relaxation's first steps, and DFT finished it. No distortion of lower symmetry was looked for, except any that an order of spins or orbitals brings, so the crystal may be unstable against one.", "The values with spin–orbit coupling rest on a further run, with no atom moved and the spins started along c. All the others leave it out.", "The hull is built from a list of measured and predicted phases of these elements, in the same method. Most of those were relaxed by a learned potential and then loosely by DFT, which in a few left the potential's cell as it was.", "The energies of the metals with a U, and of O₂, F₂ and Cl₂, each have a shift that is fitted to measured formation enthalpies.", "A label such as K1 counts that element's sites, in the structure's order.", "The formation energy is relative to bcc K, uranium's fitted energy, diamond Ge and O₂'s fitted energy.", "Our list of phases has no other structure of this formula, so none was compared.", "The moments on uranium are the spins alone, without the orbital moment, which opposes the spin and is usually as large or larger. The real moments on uranium, and their order, may be quite different, or they may vanish.", "Uranium has no stable isotope, so this crystal is radioactive.", "Its gap is called direct or indirect in the zone of the magnetic cell, which is twice as large as the crystal's primitive cell and folds its bands.", "The formation energy isn't corrected for spin–orbit coupling.", "In our tests on UO₂, CeO₂ and CeF₃, the gap in r²SCAN+U was about 1 to 3 eV too narrow (against the measured gaps in Chen and Kaltsoyannis, J. Phys. Chem. C 126, 11426, 2022; Lukens et al., Chemical Science, 2023; and Itoh et al., Journal of Luminescence, 2009).", "With spin–orbit coupling a gap in r²SCAN+U is usually too narrow, so it needn't be nearer the real one than the gap without.", "r²SCAN+U can choose the wrong magnetic order, or give one to a crystal that really has none."], "caution": "Some of these results are doubtful; see the notes after them.", "values": {"formation_energy_eV_per_atom": -2.378, "energy_above_hull_meV_per_atom": 51, "band_gap_eV": 2.57, "gap_is_direct": true, "least_direct_gap_eV": 2.57, "density_g_per_cm3": 4.64, "volume_Å3_per_atom": 16.05, "magnetic_order": "antiferromagnetic", "kind_of_order_is_decided_in_this_method": false, "net_moment_μB_per_formula_unit": 0.0, "band_gap_with_spin_orbit_eV": 2.36, "dimensions_of_bonding": 3, "is_polar": false, "nearest_neighbours_Å": {"Ge–O": 1.67, "U–O": 2.14, "K–O": 2.46}, "neighbours": {"K1": "12 O (6 at 3.10 and 6 at 3.37 Å)", "K2": "10 O (1 at 2.46, 6 at 2.93 and 3 at 3.16 Å)", "U": "6 O at 2.14 Å [UO₆ octahedron]", "Ge": "4 O (1 at 1.67 and 3 at 1.79 Å) [GeO₄ tetrahedron, angles 103 to 115°]", "O1": "1 Ge at 1.67 Å and 4 K (1 at 2.46 and 3 at 3.37 Å)", "O2": "1 Ge at 1.79 Å, 1 U at 2.14 Å and 4 K (2 at 2.93, 1 at 3.10 and 1 at 3.16 Å)"}, "shortest_distances_of_other_pairs_Å": {"K–Ge": 3.41, "K–U": 3.68, "U–Ge": 3.92}, "lowest_mixture_of_other_formulas": [{"formula": "K2Ge4O9", "space_group": "P-3c1", "share_of_atoms": 0.357, "formation_energy_eV_per_atom": -2.018}, {"formula": "KUO3", "space_group": "Pm-3m", "share_of_atoms": 0.357, "formation_energy_eV_per_atom": -3.177, "structure_is_from": "the Materials Project"}, {"formula": "K2GeO3", "space_group": "Cmce", "share_of_atoms": 0.286, "formation_energy_eV_per_atom": -2.006, "structure_is_by_analogy": true}], "energy_above_that_mixture_meV_per_atom": 51}, "structure": {"cell": {"a": 5.838, "c": 7.615}, "sites": [["K", "1a", 0, 0, 0], ["K", "2d", "1/3", "2/3", 0.3063], ["U", "1b", 0, 0, 0.5], ["Ge", "2d", "1/3", "2/3", 0.7638], ["O", "2d", "1/3", "2/3", 0.9835], ["O", "6i", 0.1729, 0.8271, 0.6631]], "relaxed_in": "r²SCAN+U (U = 1 eV on uranium)", "before_relaxation": {"source": "a calculated one from the Alexandria database", "space_group": "P-3m1", "cell": {"a": 5.908, "c": 7.816}, "sites": [["K", "1a", 0, 0, 0], ["K", "2d", "1/3", "2/3", 0.2915], ["U", "1b", 0, 0, 0.5], ["Ge", "2d", "1/3", "2/3", 0.756], ["O", "2d", "1/3", "2/3", 0.972], ["O", "6i", 0.1719, 0.8281, 0.659]]}}, "notes_on_the_results": {"notes": ["The lowest orders that were compared lie within 1 meV per magnetic atom of each other, so in this method the crystal would order only below about 10 K, if at all, unless other pairs of spins couple more strongly.", "Through its 6 O, U shares corners with 6 Ge. Through its 4 O, Ge shares corners with 3 U. That count leaves out K.", "The magnetic order is undecided, since the lowest states are too close to rank with confidence.", "The gap depends on the order: in r²SCAN+U and on the same k-points, another state, with a net moment of 1.0 μB per formula unit, has a gap that is 0.09 eV narrower.", "Occupations of the f shells' natural orbitals, out of 1 for each spin, with U = 1 eV on uranium: U, majority 1.00, 0.22, 0.19 × 2, 0.09 × 3 and minority 0.17, 0.15 × 2, 0.09 × 3, 0.00. These 5f orbitals are found without spin–orbit coupling, which would mix them, so the real states are combinations of them.", "The electrons with a U may settle in several states, and this is the lowest that a search found in this cell."]}, "run_times": {"relaxation_and_ground_state": ["The learned potential PET-OMat, first guess at the structure, which DFT may not use (14 atoms): 11 s on 4 vCPUs (AMD EPYC).", "r²SCAN+U single point, 8 runs: from 5 s (14 atoms, 48 k-points, light settings) to 56 s (28 atoms, 12 k-points, spin-polarised, light settings) on 4 vCPUs (Intel Xeon), summing to 3.7 min.", "r²SCAN+U single point, 4 runs (spin-polarised): from 16 s (28 atoms, 24 k-points, light settings) to 59 s (28 atoms, 120 k-points) on 16 vCPUs (Intel Xeon), summing to 2.0 min.", "r²SCAN+U search for the lowest filling of the orbitals, 2 runs (spin-polarised, light settings): 40 s (28 atoms, 8 k-points) and 66 s (14 atoms, 18 k-points) on 4 vCPUs (Intel Xeon).", "r²SCAN+U relaxation (14 atoms, 48 k-points, spin-polarised, 5 steps): 22 s on 16 vCPUs (Intel Xeon).", "r²SCAN+U single point with band energies, 3 runs (28 atoms, spin-polarised): from 42 s (18 k-points, bands at 12 k-points) to 2.3 min (120 k-points, bands at 73 k-points) on 16 vCPUs (Intel Xeon), summing to 5.2 min.", "r²SCAN+U+SOC single point with band energies, 2 runs (28 atoms, 18 k-points): 1.7 min (bands at 12 k-points) and 28 min (with a search for the band edges over many further k-points) on 16 vCPUs.", "Together these used 10 vCPU-hours."]}}